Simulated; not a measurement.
{"material": "amorphous Sb₃₇Ge₂₄Se₃₉", "nominal_atomic_percent": {"Ge": 24.0, "Sb": 37.0, "Se": 39.0}, "how_its_cells_were_made": "A learned potential (a NEP) cooled 6 melts of about 99 atoms (starting temperature 1200 K) at 0.7 K/ps, under 0.3 GPa, and another, PET-MAD, annealed them. VASP, in r²SCAN+rVV10 without spin, then relaxed each glass's atoms and volume at 0 K. The melts were cooled under a load, which was chosen to bring six trial glasses near their measured densities. So fast a quench leaves more disorder than a real glass has, and the composition may really crystallise or unmix.", "cell": "Number 4 of 6. One cell's values scatter about the glass's.", "atoms_in_the_cell": {"Ge": 24, "Sb": 36, "Se": 38}, "structure": {"method": "A learned potential's quench, last relaxed in r²SCAN+rVV10 by our DFT code.", "cubic_cell_side_angstrom": 14.233, "positions_angstrom": {"Ge": [[3.53, 4.82, 5.74], [10.41, 14.1, 0.27], [14.02, 12.06, 8.16], [0.65, 11.01, 6.08], [11.55, 12.48, 7.68], [5.17, 2.27, 13.63], [8.39, 9.36, 8.26], [11.73, 10.46, 12.82], [3.15, 13.81, 0.93], [6.04, 11.55, 1.96], [6.15, 7.17, 7.81], [6.27, 2.01, 10.37], [9.77, 11.85, 3.08], [11.75, 1.36, 11.61], [11.59, 3.16, 7.63], [5.95, 5.6, 5.8], [7.78, 0.7, 8.75], [9.41, 13.02, 11.15], [10.19, 10.51, 6.78], [6.18, 9.0, 3.67], [7.1, 3.85, 13.56], [11.19, 4.98, 11.03], [5.22, 2.21, 7.18], [0.32, 8.06, 13.14]], "Sb": [[1.09, 2.23, 12.69], [10.04, 1.56, 4.56], [11.65, 8.85, 5.17], [2.66, 7.44, 0.23], [6.5, 7.36, 11.88], [4.27, 9.22, 12.65], [2.9, 10.31, 9.18], [12.03, 5.05, 3.49], [10.25, 0.74, 7.32], [0.72, 4.31, 10.4], [0.93, 1.65, 3.15], [9.28, 3.2, 0.8], [9.91, 4.37, 5.34], [1.14, 13.97, 9.47], [7.89, 5.68, 3.54], [2.91, 4.72, 1.14], [2.74, 7.78, 10.65], [10.97, 8.71, 10.83], [2.05, 5.54, 8.0], [3.39, 3.93, 12.57], [12.56, 10.17, 1.16], [1.52, 5.07, 3.96], [7.31, 0.83, 3.95], [10.05, 5.91, 1.53], [0.43, 7.7, 3.82], [1.4, 1.88, 7.27], [1.2, 8.4, 6.53], [13.9, 11.93, 11.98], [14.08, 0.36, 5.47], [1.08, 13.06, 2.39], [13.55, 2.03, 9.27], [12.74, 2.65, 2.0], [0.03, 4.36, 6.36], [2.18, 12.95, 5.06], [2.6, 9.13, 2.55], [0.16, 4.29, 0.27]], "Se": [[3.89, 2.47, 5.24], [12.96, 8.18, 7.32], [6.16, 0.05, 7.02], [13.03, 6.0, 9.94], [7.16, 2.98, 2.51], [11.58, 3.55, 12.89], [8.49, 6.96, 8.35], [9.69, 11.79, 13.25], [10.15, 9.68, 2.23], [5.38, 11.23, 4.2], [2.08, 14.07, 13.08], [11.54, 13.22, 2.4], [6.66, 9.35, 1.34], [13.06, 7.61, 0.89], [12.68, 0.06, 13.58], [5.75, 0.5, 12.16], [10.04, 6.7, 12.18], [7.62, 12.71, 9.67], [1.07, 10.44, 13.65], [8.67, 9.86, 10.62], [4.11, 2.52, 9.27], [8.09, 8.15, 4.75], [7.28, 4.03, 11.18], [3.94, 11.62, 11.01], [11.52, 12.78, 10.1], [4.25, 7.64, 3.95], [9.3, 1.03, 11.83], [6.04, 9.59, 7.76], [0.18, 10.21, 9.8], [4.87, 6.37, 9.93], [6.14, 6.0, 14.11], [6.99, 3.79, 7.1], [4.51, 1.42, 1.56], [12.93, 11.07, 4.65], [10.0, 3.73, 9.39], [8.86, 11.91, 5.29], [4.66, 12.13, 0.16], [7.92, 13.13, 1.93]]}}, "density": {"method": "The volume that VASP's r²SCAN+rVV10 gave after the learned potential's quench.", "known_error": "It was about 4% under the measured density in 32 chalcogenide glasses and films.", "g_per_cm3": 5.26}, "thermal_conductivity": {"method": "Calculated by the harmonic theory of Allen and Feldman, in r²SCAN+rVV10 without spin, by our plane-wave PAW DFT code. That relaxed the cell's atoms again at its volume, to 0.003 eV/Å, and found its force constants by perturbation theory, at 300 eV and Γ. They were interpolated to 4×4×4 wavevectors. The long-ranged forces of the Born charges are left out in this cell, where the filled and empty levels at that k-point, which may be a defect's, lie within 0.5 eV, and the levels there are smeared by 0.05 eV. A mode's diffusivity sums its couplings to the others by the heat flux, and we gave that sum's delta function a Gaussian's standard deviation of 0.38 meV, which is four spacings of the lower half of the modes. The modes have Bose–Einstein statistics, and the structure is frozen at every temperature. Anharmonicity, the long free paths of sound waves, any electrons' heat and a film's interfaces are left out.", "known_error": "It usually reads low, and it failed its check on changes. For about 35 chalcogenide glasses and films at room temperature, it gave a median of about 0.75 of the measured value, and 0.6 to 1.15 for eight in ten. Most bulk selenides read about 0.7, as did Ge₂Sb₂Te₅, the best-measured film, while one laboratory's films and two Te-rich glasses mostly read high. It followed the changes among bulk Ge–Ga–Se glasses, but among like tellurides it did worse than assuming none. Other temperatures are unchecked, and many such glasses soften or crystallise below 600 K.", "at_300_k_w_per_m_k": 0.156, "along_x_y_and_z_at_300_k_w_per_m_k": [0.146, 0.157, 0.165], "by_temperature_w_per_m_k": {"100 K": 0.144, "150 K": 0.151, "200 K": 0.154, "250 K": 0.155, "300 K": 0.156, "400 K": 0.157, "500 K": 0.157, "600 K": 0.157}}, "run_times": ["r²SCAN+rVV10 relaxation, perturbation theory and Allen–Feldman sums in our DFT code (98 atoms): 1,055 s on 16 vCPUs (AMD EPYC)."]}